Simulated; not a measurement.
{"formula": "LaSc2Au3", "space_group": "P4/mmm", "property": "electric field gradients and quadrupole couplings", "method": {"name": "r²SCAN", "program": "dft", "known_error": "These runs use the DFT code's usual PAW data, as the ground state did."}, "notes": ["The gradients are for atoms at rest. Vzz is the tensor's principal value of largest size. A coupling is the size of eQVzz/h, for the isotope's tabulated quadrupole moment Q (Stone, IAEA, INDC(NDS)-0833, 2021). A site's number counts its element's sites in the structure's order.", "Spin–orbit coupling is left out, which can move the gradients at and beside Au. In our tests it moved some heavy elements' by next to nothing, and Bi's in Bi₂Se₃ by over half.", "The gradients are those of the magnetic state, whose order, uneven filling of the orbitals or slight distortion can give a site a gradient or an asymmetry that the structure's symmetry forbids. Where it makes a site's atoms differ, the largest is given. An NQR line leaves out the hyperfine field of that order, which would split it."], "caution": "Some of these results are doubtful; see the notes after them.", "values": {"sites": {"La": {"Vzz_1e21_V_per_m2": -15.2, "asymmetry": 0.0, "isotope": "139La", "quadrupole_coupling_size_MHz": 75.7, "highest_NQR_line_MHz": 16.2}, "Sc": {"Vzz_1e21_V_per_m2": 1.27, "asymmetry": 0.0, "isotope": "45Sc", "quadrupole_coupling_size_MHz": 6.74, "highest_NQR_line_MHz": 1.44}, "Au1": {"Vzz_1e21_V_per_m2": -10.5, "asymmetry": 0.0, "Vzz_axis": "along c (towards a neighbouring Au)", "isotope": "197Au", "quadrupole_coupling_size_MHz": 139, "highest_NQR_line_MHz": 69.3}, "Au2": {"Vzz_1e21_V_per_m2": -6.75, "asymmetry": 0.0, "Vzz_axis": "along c (towards a neighbouring Au)", "isotope": "197Au", "quadrupole_coupling_size_MHz": 89.3, "highest_NQR_line_MHz": 44.7}}}, "structure": {"cell": {"a": 3.477, "c": 10.656}, "sites": [["La", "1a", 0, 0, 0], ["Sc", "2g", 0, 0, 0.3455], ["Au", "1d", 0.5, 0.5, 0.5], ["Au", "2h", 0.5, 0.5, 0.2081]], "relaxed_in": "r²SCAN", "starting_structure": "a calculated one from the Alexandria database"}, "ground_state": {"method": "r²SCAN", "program": "dft", "energy_above_hull_meV_per_atom": 29, "magnetic_order": "ferromagnetic", "kind_of_order_is_decided_in_this_method": false}, "notes_on_the_results": {"notes": ["By Löwdin's projections in the DFT code, Au1's d orbitals hold 9.60 electrons, and dxy + dx²−y² − (dxz + dyz)/2 − dz² is +0.01, with z along the axis of Vzz; Au2's d orbitals hold 9.59 electrons, and dxy + dx²−y² − (dxz + dyz)/2 − dz² is +0.02, with z along the axis of Vzz. These counts move charge from anions to cations, so they compare only between sites with like neighbours, and to about 0.03 electron. A positive imbalance makes Vzz more positive, but uneven p orbitals, which aren't counted, often outweigh it.", "The gradient at Au1 and Au2 is less sure than the known error says. Those of linear gold(I) were 11 to 38% too small, and those of square-planar gold(III) up to 1.9 mm/s off, most of all where the measured one is near zero.", "At La and Sc, a coarser mesh of k-points may change the gradient by up to a quarter, or by 0.04 × 10²¹ V/m² where it is small.", "The remaining notes are on the crystal's structure and ground state.", "The magnetic order is undecided, since the lowest states are too close to rank with confidence. DFT often gives a metal weak moments that the real one lacks, so this one's may not be real."]}, "run_times": {"this_property": ["r²SCAN single point with electric field gradients (6 atoms, 3,240 k-points, spin-polarised): 5.5 min on 4 vCPUs (Intel Xeon).", "r²SCAN single point with electric field gradients on a coarser k-mesh as a check (6 atoms, 1,352 k-points, spin-polarised): 4.1 min on 4 vCPUs (Intel Xeon).", "r²SCAN single point (6 atoms, 784 k-points, spin-polarised): 73 s on 4 vCPUs (AMD EPYC).", "Together these used 44 vCPU-minutes."]}}